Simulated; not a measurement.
{"formula": "CuInS2", "space_group": "I-42d", "property": "the optical frequencies, with the atoms that move in each", "method": {"name": "lattice dynamics at Γ, starting from the crystal as relaxed in PBE+D3", "program": "our DFT code", "run_in": "PBE+D3", "as_run": ["Our DFT code calculated the vibrations at Γ by perturbation theory in PBE+D3, for the relaxed crystal."], "in_general": "The harmonic frequencies at the zone centre of the primitive cell are calculated in the ground state's own method and magnetic order, for a metal or an insulator. They leave out the longitudinal shift, anharmonicity and the rest of the zone, so they can't show that a crystal is stable. Against 15 or more crystals' measurements, r²SCAN's and HSE06's highest frequency was typically 2 or 3% off, more if soft. Our DFT code gives the force constants, or VASP the forces on displaced atoms, from which our own scripts take them. The scripts impose the crystal's symmetry and the acoustic sum rule, and find the modes."}, "notes": ["Our DFT code calculated the vibrations at Γ by perturbation theory in PBE+D3, for the relaxed crystal."], "structure": {"cell": {"a": 5.505, "c": 11.096}, "sites": [["Cu", "4a", 0, 0, 0], ["In", "4b", 0, 0, 0.5], ["S", "8d", 0.2185, 0.25, 0.125]], "relaxed_in": "PBE+D3", "starting_structure": "a measured one from the Crystallography Open Database"}, "values": {"lowest_optical_vibration_at_Γ_in_cm⁻¹": 68, "highest_vibration_at_Γ_without_the_longitudinal_shift_in_cm⁻¹": 320}, "notes_on_the_results": {"notes": ["Optical vibrations at Γ in cm⁻¹, each with the element that has the largest share of its kinetic energy: 68 (×2, 53% Cu), 77 (51% Cu), 83 (×2, 54% In), 91 (48% In), 145 (×2, 70% Cu), 159 (58% Cu), 243 (72% S), 251 (×2, 75% S), 285 (100% S), 286 (100% S), 296 (×2, 82% S), 307 (×2, 85% S), 309 (100% S), 316 (89% S), 320 (87% S).", "Each element's frequency in cm⁻¹, if one of its atoms moved in every primitive cell, all in step, with the other atoms held, as a root mean square over sites and directions: Cu 131, In 145 and S 271. The root mean square of all the frequencies at Γ, with the three acoustic ones as zero, is 215 cm⁻¹."]}, "run_times": {"this_calculation": ["Our DFT code, PBE+D3 DFPT Γ-point phonons with their ground state (8 atoms, 600 k-points): 94 s on 16 vCPUs (AMD EPYC)."]}}